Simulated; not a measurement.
{"formula": "BaAuSbSe3", "space_group": "P2_1/m", "property": "electric field gradients and quadrupole couplings", "method": {"name": "r²SCAN+rVV10", "program": "dft", "known_error": "These runs use's own PAW data, which differ from the ground state's."}, "notes": ["The gradients are for atoms at rest. Vzz is the tensor's principal value of largest size. A coupling is the size of eQVzz/h, for the isotope's tabulated quadrupole moment Q (Stone, IAEA, INDC(NDS)-0833, 2021). A site's number counts its element's sites in the structure's order.", "Spin–orbit coupling is left out, which can move the gradients at and beside Au and Sb. In our tests it moved some heavy elements' by next to nothing, and Bi's in Bi₂Se₃ by over half.", "The remaining notes are on the crystal's structure and ground state.", "Without spin–orbit coupling, a narrow gap in r²SCAN+rVV10 of a compound of Sb, Te, Hg or Tl can be too wide as well as too narrow.", "With spin–orbit coupling a gap in r²SCAN+rVV10 is usually too narrow, so it needn't be nearer the real one than the gap without."], "caution": "Some of these results are doubtful; see the notes after them.", "structure": {"cell": {"a": 8.507, "b": 4.247, "c": 9.461, "beta": 104.84}, "sites": [["Ba", "2e", 0.1979, 0.25, 0.2574], ["Au", "2e", 0.0894, 0.25, 0.5828], ["Sb", "2e", 0.675, 0.25, 0.1473], ["Se", "2e", 0.1037, 0.25, 0.8773], ["Se", "2e", 0.5562, 0.25, 0.8463], ["Se", "2e", 0.7366, 0.25, 0.4699]], "relaxed_in": "r²SCAN+rVV10", "starting_structure": "a calculated one from the Alexandria database"}, "values": {"sites": {"Ba": {"Vzz_1e21_V_per_m2": 4.25, "asymmetry": 0.85, "isotope": "137Ba", "quadrupole_coupling_size_MHz": 24.2, "highest_NQR_line_MHz": 13.5}, "Au": {"Vzz_1e21_V_per_m2": -8.58, "asymmetry": 0.62, "Vzz_axis": "along b", "isotope": "197Au", "quadrupole_coupling_size_MHz": 113, "highest_NQR_line_MHz": 60.3}, "Sb": {"Vzz_1e21_V_per_m2": -6.21, "asymmetry": 0.28, "isotope": "121Sb", "quadrupole_coupling_size_MHz": 81.5, "highest_NQR_line_MHz": 24.1}, "Se1": {"Vzz_1e21_V_per_m2": -9.31, "asymmetry": 0.12}, "Se2": {"Vzz_1e21_V_per_m2": 3.86, "asymmetry": 1.0}, "Se3": {"Vzz_1e21_V_per_m2": 15.6, "asymmetry": 0.34}}}, "ground_state": {"method": "r²SCAN+rVV10", "program": "dft", "energy_above_hull_meV_per_atom": 116, "magnetic_order": "none"}, "notes_on_the_results": {"notes": ["By Löwdin's projections in the DFT code, Au's d orbitals hold 9.78 electrons, and dxy + dx²−y² − (dxz + dyz)/2 − dz² is 0.00, with z along the axis of Vzz. These counts move charge from anions to cations, so they compare only between sites with like neighbours, and to about 0.03 electron. A positive imbalance makes Vzz more positive, but uneven p orbitals, which aren't counted, often outweigh it.", "The gradient at Au is less sure than the known error says. Those of linear gold(I) were 11 to 38% too small, and those of square-planar gold(III) up to 1.9 mm/s off, most of all where the measured one is near zero.", "Where the asymmetry is near 1, Vzz's sign and axis say little.", "The remaining notes are on the crystal's structure and ground state.", "Started from a learned potential's guess instead, DFT relaxes the crystal into another form, with space group P2_1/m and 27.21 Å³ per atom, which is 40 meV per atom lower, and which the energy above the hull doesn't count."]}, "run_times": {"this_property": ["r²SCAN+rVV10 single point with electric field gradients (12 atoms, 120 k-points): 61 s on 4 vCPUs (Intel Xeon).", "r²SCAN+rVV10 single point (12 atoms, 120 k-points): 18 s on 16 vCPUs (AMD EPYC).", "Together these used 8.9 vCPU-minutes."]}}